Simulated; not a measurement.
{"title": "NF₃ breaking its N–F bond, on bare NiO(100)", "sort": "an etchant's dissociation", "process": "chemical etching, by neutral molecules or atoms in a vacuum, with no ions, light or solvent", "equation": "the surface + NF₃(g) → F (on 1 Ni) + NF₂ (on 1 Ni)", "notation": "A star marks an atom that is bound to the rest of the solid, a dot a dangling bond, and (g) one molecule or atom in the gas.", "surface": "bare NiO(100).", "molecules": ["NF₃, nitrogen trifluoride"], "series": [{"series": "A molecule breaks one of its bonds on a bare surface (the surface: bare NiO(100))", "what_changes": "the etchant", "here": "NF₃"}, {"series": "A molecule breaks one of its bonds on a bare surface (the etchant: NF₃)", "what_changes": "the surface and its site", "here": "bare NiO(100)"}], "method": {"slab": "The slab was cut from the bulk crystal, with 3 planes, of which the lowest is held. Its (111) planes of Ni have opposed moments, and the lattice is cubic, at that state's relaxed volume. Its back is bare and relaxed. For this record DFT relaxed all but the 32 held atoms of the slab's 96 (Ni₄₈O₄₈), in a periodic cell of 11.74 by 11.74 Å at 90° (1.38 nm²) that is 20 Å high.", "dft": "Plane-wave PAW DFT, with a cutoff of 570 eV (around which the plane waves fade out), the Γ point alone, Gaussian smearing of 0.01 eV and a dipole correction. Each gas is one molecule in a box, at the same cutoff. Structures were converged on r²SCAN+rVV10's own forces, to 0.03 eV/Å unless a doubt says otherwise, by our optimiser, in which a learned potential only chooses the next point. Each energy is then a single point with a search for lower electronic states, magnetic ones included. The values in HSE06-D3(BJ), rev-vdW-DF2 and RPBE are such single points on r²SCAN+rVV10's structures, and not those methods' own minima or saddles. RPBE has no dispersion term, so can put a state that dispersion binds, as it does a large adsorbed molecule, far too high.", "search": "Paths were searched with the potential PET-MAD (PET-MAD-S 1.6, learned from r²SCAN without spin), with D3(BJ) added. From 1 choice of reacting atoms it relaxed 179 poses with the bonds half made, tried to climb from 26 of them to saddles, and drove the bonds from 16 other starts, and found 16 paths, repeats included. 4 of the lowest paths were then tried in DFT. The record gives one that runs downhill from the gas if there is one, and otherwise the lowest, preferring those without side reactions. Each saddle has a negative curvature in DFT, and was followed down on both sides. A lower path, or another reaction altogether, may exist. Any barrier between the gas and the path's start wasn't searched for in DFT. Beside those counts, a second search from 34 new starts, with another learned potential, offered DFT one further path. The lowest product was sought from poses of the whole gas, and then by 643 relaxations in another learned potential, with the fragments set down at random sites or as in like cases' products. DFT relaxed 9 of the forms that those searches gave. The times that are listed leave out those searches' runs on the potentials.", "zero_point_terms": "They are harmonic, from the vibrations of 14 atoms at and around the reacting bonds, with all the others held.", "warnings": "The optimiser's points go through the program's interface for dynamics, which can warn of a trajectory's energy whenever the search jumps to an unrelated structure. A real change of electronic state at a given structure shows against its single point, and is then listed as a doubt."}, "known_errors": ["This sort of step hasn't been checked against measurements. Where 17 saddles from the same search were set against experiments, mostly for small molecules on silicon and metals, r²SCAN+rVV10's energy from the gas was off by 0.38 eV on average (70% of their mean size), and too low in 16.", "In a random 44 steps with a whole barrier, a harder search from another seed moved that by a mean 0.04 eV (3%), and lowered no highest saddle by over 0.05 eV, but in two it found only a barrier 0.3 or 0.5 eV (5 or 48%) higher. Of eight with a partial or stray path, it lowered one by 1.05 eV (75% of those barriers' mean). Of 11 with no barrier, it gave a saddle in one. ", "Energies are electronic ones, extrapolated to no smearing, with no zero-point, thermal or entropy terms and no spin–orbit coupling. They hold for this slab and coverage, and the slab's size wasn't varied for this case.", "The usual search tries only some starts, at nearby pairs of sites, so for a dissociation it can miss a much easier route, such as an attack from another side or by a farther atom."], "doubts": ["No Hubbard U is applied to Ni.", "Some of these results are doubtful; see the notes after them."], "reacting_bonds": {"mechanism_searched": "One N–F bond parts. The halves were drawn towards open atoms of the surface, but are free to end anywhere, or to part further.", "site_and_mechanism": "with F drawn to Ni and N to O", "bonds_to_break": ["F98–N97"], "pairs_that_the_search_drew_together": ["Ni65–F98", "O81–N97"]}, "outcome": "One saddle was found on the path. The product's fragments have taken electrons from the slab's valence band, which all but closes its gap. Semilocal DFT tends to spread such holes out, and so probably puts this product too low. At another site the product's fragments didn't hold, but parted further as DFT relaxed them, for a reaction energy of -1.43 eV in r²SCAN+rVV10.", "values": [{"quantity": "barrier", "definition": "The energy of the saddle less that of the path's start.", "eV": {"r²SCAN+rVV10": 0.31, "HSE06-D3(BJ)": 0.87, "rev-vdW-DF2": 0.04, "RPBE": 0.22}, "agreement": "The slab's 3 methods with dispersion span 0.83 eV, or 268% of r²SCAN+rVV10's value.", "zero_point_term_to_add_eV": {"r²SCAN+rVV10": -0.05}}, {"quantity": "saddle's energy from the gas", "definition": "The energy of the saddle less that of the reactants apart. It's negative where the saddle lies below the gas's level.", "eV": {"r²SCAN+rVV10": -0.23, "HSE06-D3(BJ)": 0.58, "rev-vdW-DF2": -0.37, "RPBE": 0.43}, "agreement": "The slab's 3 methods with dispersion disagree on the sign, and span 0.95 eV, or 413% of r²SCAN+rVV10's value. RPBE, without dispersion, has the opposite sign to r²SCAN+rVV10.", "zero_point_term_to_add_eV": {"r²SCAN+rVV10": -0.02}}, {"quantity": "reverse barrier", "definition": "The energy of the saddle less that of the path's end.", "eV": {"r²SCAN+rVV10": 1.05, "HSE06-D3(BJ)": 0.23, "rev-vdW-DF2": 1.44, "RPBE": 1.39}, "agreement": "The slab's 3 methods with dispersion span 1.21 eV, or 115% of r²SCAN+rVV10's value.", "zero_point_term_to_add_eV": {"r²SCAN+rVV10": 0.0}}, {"quantity": "largest rise", "definition": "Each method's own largest rise from one state to a later one, between the reactants and the products, among the states that it calculated. In r²SCAN+rVV10 it's from the path's start to the saddle.", "eV": {"r²SCAN+rVV10": 0.31, "HSE06-D3(BJ)": 0.87, "rev-vdW-DF2": 0.04, "RPBE": 0.43}, "agreement": "The slab's 3 methods with dispersion span 0.83 eV, or 268% of r²SCAN+rVV10's value.", "zero_point_term_to_add_eV": {"r²SCAN+rVV10": -0.05}}, {"quantity": "adsorption energy", "definition": "The energy of the path's start less that of the reactants apart. It's negative where the gas binds, before it reacts. Only places near the reacting sites were searched.", "eV": {"r²SCAN+rVV10": -0.54, "HSE06-D3(BJ)": -0.28, "rev-vdW-DF2": -0.41, "RPBE": 0.2}, "agreement": "The slab's 3 methods with dispersion agree on the sign, and span 0.26 eV, or 48% of r²SCAN+rVV10's value. RPBE, without dispersion, has the opposite sign to r²SCAN+rVV10.", "zero_point_term_to_add_eV": {"r²SCAN+rVV10": 0.03}}, {"quantity": "reaction energy", "definition": "The energy of the path's end less that of the reactants apart. It's negative where the step releases energy. The product is the minimum in which this path ends, and may not be the lowest.", "eV": {"r²SCAN+rVV10": -1.28, "HSE06-D3(BJ)": 0.36, "rev-vdW-DF2": -1.81, "RPBE": -0.97}, "agreement": "The slab's 3 methods with dispersion disagree on the sign, and span 2.17 eV, or 170% of r²SCAN+rVV10's value. RPBE, without dispersion, has the same sign as r²SCAN+rVV10.", "zero_point_term_to_add_eV": {"r²SCAN+rVV10": -0.02}}], "rate_constants": {"about": "log₁₀ of rates in s⁻¹ over one saddle at one site, by harmonic transition-state theory. Each takes its method's energies, and r²SCAN+rVV10's quantum vibrations of the atoms that the zero-point terms cover, with those under 50 cm⁻¹ raised to that. The spread is that of the methods with dispersion. It isn't the whole error, since tunnelling, other paths, anharmonic motion and the other atoms' entropy are left out. None is given where a barrier is too low for the theory, or from a molecule that the method binds by under 3kT. They haven't been checked against measurements, and aren't rates of growth or etching.", "tables": [{"of": "From the gas over the saddle. It's for a free site and an ideal gas at 1 Torr, and holds while adsorbed molecules mostly desorb again. None is given where they would mostly fill the site.", "rates": [{"celsius": 25, "log10_per_second": {"r²SCAN+rVV10": null, "HSE06-D3(BJ)": -8.5, "rev-vdW-DF2": null, "RPBE": -5.9}}, {"celsius": 250, "log10_per_second": {"r²SCAN+rVV10": 3.9, "HSE06-D3(BJ)": -4.0, "rev-vdW-DF2": null, "RPBE": -2.5}}, {"celsius": 600, "log10_per_second": {"r²SCAN+rVV10": 3.4, "HSE06-D3(BJ)": -1.4, "rev-vdW-DF2": 4.1, "RPBE": -0.5}, "spread_in_decades": 5.5}]}, {"of": "From the path's start over the saddle. The molecule can desorb instead, so this doesn't rank gases by how readily they react.", "rates": [{"celsius": 25, "log10_per_second": {"r²SCAN+rVV10": 8.1, "HSE06-D3(BJ)": -1.3, "rev-vdW-DF2": null, "RPBE": null}}, {"celsius": 250, "log10_per_second": {"r²SCAN+rVV10": 10.2, "HSE06-D3(BJ)": 4.8, "rev-vdW-DF2": null, "RPBE": null}}, {"celsius": 600, "log10_per_second": {"r²SCAN+rVV10": 11.3, "HSE06-D3(BJ)": 8.1, "rev-vdW-DF2": null, "RPBE": null}}]}, {"of": "Backwards from the path's end over the saddle.", "rates": [{"celsius": 25, "log10_per_second": {"r²SCAN+rVV10": -5.4, "HSE06-D3(BJ)": 8.5, "rev-vdW-DF2": -12.1, "RPBE": -11.2}, "spread_in_decades": 20.6}, {"celsius": 250, "log10_per_second": {"r²SCAN+rVV10": 2.2, "HSE06-D3(BJ)": 10.2, "rev-vdW-DF2": -1.6, "RPBE": -1.1}, "spread_in_decades": 11.8}, {"celsius": 600, "log10_per_second": {"r²SCAN+rVV10": 6.3, "HSE06-D3(BJ)": 11.0, "rev-vdW-DF2": 4.0, "RPBE": 4.3}, "spread_in_decades": 7.0}]}]}, "notes": ["A separate search over sites and conformers found no product of this equation alone that lies more than 0.05 eV below this path's.", "In the potential, 1 of the 16 paths that were found reached the product with no saddle.", "HSE06-D3(BJ)'s values are less sure, since the program warned of the surface before the step, the path's start, the saddle and the path's end (dispersion reference change).", "D3's coefficients for Ni switch near these structures, by a step of about 0.06 eV for each such atom, so HSE06-D3(BJ)'s values, and any that build on them, are less sure."], "states": {"about": "All of these are r²SCAN+rVV10's, unless a key names another method. An atom's number is its place in the cell, and a bonded neighbour is any atom within about 1.3 times the sum of the covalent radii, which at a saddle can be a mere contact. Energies count from the surface before the step, with any arriving gas far away. An imaginary wavenumber is from DFT's curvature along a direction that the optimiser's model gave, so its size is a lower limit. Atoms' moments are Hirshfeld's. A slab's gap and edges are those of the whole thin slab at its k-points, surface states and underside included, so they aren't the material's own. Where a molecule has no bound empty level, its LUMO is a state of its box. The dipole is the whole cell's, and is positive where its positive end is on top.", "in_order": [{"state": "the surface before the step", "is": "a minimum", "bonded_neighbours_Å": {"Ni65": "O49 2.04, O93 2.07, O96 2.07, O84 2.08, O81 2.08", "O81": "Ni33 2.06, Ni73 2.07, Ni74 2.07, Ni66 2.08, Ni65 2.08"}, "bader_charges_e": {"Ni65": 1.25, "O81": -1.25}, "moments_muB": {"cell": 0.0, "Ni1": 1.6, "Ni2": 1.6, "Ni3": 1.6, "Ni4": 1.6}, "gap_eV": {"r²SCAN+rVV10": 1.88, "HSE06-D3(BJ)": 3.6}, "band_edges_from_the_vacuum_eV": {"r²SCAN+rVV10": {"highest_filled": -4.78, "lowest_empty": -2.9}, "HSE06-D3(BJ)": {"highest_filled": -5.6, "lowest_empty": -2.0}}, "dipole_e_Å": 0.0}, {"state": "the arriving gas", "is": "a molecule of NF₃", "lengths_Å": {"F98–N97": 1.38}, "bonded_neighbours_Å": {"N97": "F99 1.38, F100 1.38, F98 1.38", "F98": "N97 1.38"}, "bader_charges_e": {"N97": 0.88, "F98": -0.29}, "homo_lumo_gap_eV": {"r²SCAN+rVV10": 8.08, "HSE06-D3(BJ)": 9.71}}, {"state": "the path's start", "is": "a minimum", "energy_eV": -0.54, "lengths_Å": {"F98–N97": 1.38, "Ni65–F98": 3.1, "O81–N97": 2.94}, "bonded_neighbours_Å": {"Ni65": "O49 2.04, O96 2.07, O93 2.07, O81 2.08, O84 2.08", "O81": "Ni33 2.05, Ni66 2.06, Ni74 2.07, Ni65 2.08, Ni73 2.09", "N97": "F99 1.38, F100 1.38, F98 1.38, Ni73 2.12", "F98": "N97 1.38"}, "bader_charges_e": {"Ni65": 1.25, "O81": -1.25, "N97": 0.82, "F98": -0.28, "sum over the atoms from the gas": -0.02}, "moments_muB": {"cell": 0.0, "Ni9": -1.61, "Ni1": 1.6, "Ni3": 1.6, "Ni2": 1.6}, "gap_eV": {"r²SCAN+rVV10": 1.88, "HSE06-D3(BJ)": 3.6}, "dipole_e_Å": 0.09, "other_bonds_since_the_reactants": "Ni73–N97 formed"}, {"state": "the saddle", "is": "a saddle", "energy_eV": -0.23, "lengths_Å": {"F98–N97": 1.66, "Ni65–F98": 2.2, "O81–N97": 2.7}, "imaginary_wavenumber_per_cm": 599, "bonded_neighbours_Å": {"Ni65": "O81 2.09, O84 2.09, O49 2.10, O93 2.10, O96 2.10, F98 2.20", "O81": "Ni33 2.01, Ni74 2.05, Ni66 2.05, Ni73 2.09, Ni65 2.09", "N97": "F100 1.35, F99 1.35, F98 1.66, Ni73 2.00", "F98": "N97 1.66, Ni65 2.20"}, "bader_charges_e": {"Ni65": 1.3, "O81": -1.23, "N97": 0.7, "F98": -0.41, "sum over the atoms from the gas": -0.23}, "moments_muB": {"cell": 0.0, "Ni9": -1.61, "Ni1": 1.6, "Ni3": 1.6, "Ni2": 1.6}, "gap_eV": {"r²SCAN+rVV10": 0.03, "HSE06-D3(BJ)": 0.85}, "dipole_e_Å": -0.02, "other_bonds_since_the_reactants": "Ni73–N97 formed"}, {"state": "the path's end", "is": "a minimum", "energy_eV": -1.28, "lengths_Å": {"F98–N97": 2.97, "Ni65–F98": 1.81, "O81–N97": 2.94}, "bonded_neighbours_Å": {"Ni65": "F98 1.81, O96 2.06, O84 2.13, O93 2.14, O81 2.14", "O81": "Ni33 1.98, Ni74 2.04, Ni66 2.07, Ni73 2.08, Ni65 2.14", "N97": "F100 1.37, F99 1.39, Ni73 1.92", "F98": "Ni65 1.81"}, "bader_charges_e": {"Ni65": 1.42, "O81": -1.18, "N97": 0.45, "F98": -0.7, "sum over the atoms from the gas": -0.9}, "moments_muB": {"cell": -2.0, "Ni65": -1.76, "Ni9": -1.61, "Ni66": -1.61, "Ni68": -1.61}, "gap_eV": {"r²SCAN+rVV10": 0.11, "HSE06-D3(BJ)": 1.33}, "dipole_e_Å": -0.63, "other_bonds_since_the_reactants": "Ni73–N97 formed"}]}, "structures": {"about": "Positions in Å of the reacting groups and the atoms that hold them, with the vacuum along +z. The minima and saddles are r²SCAN+rVV10's. The slab is periodic in its plane, so two bonded atoms may be printed a cell apart.", "the path's start": "Ni33 13.20 13.20 8.06; O49 11.73 11.73 8.06; Ni65 11.71 11.73 10.10; Ni66 11.71 14.67 10.10; Ni73 14.65 11.73 10.16; Ni74 14.65 14.67 10.10; O81 13.17 13.21 10.11; O84 13.17 10.25 10.11; O93 10.25 13.20 10.12; O96 10.25 10.27 10.12; N97 14.53 11.75 12.28; F98 13.25 11.72 12.79; F99 15.13 10.71 12.95; F100 15.06 12.85 12.92", "the saddle": "Ni33 13.20 13.20 8.04; O49 11.72 11.73 8.07; Ni65 11.75 11.73 10.17; Ni66 11.71 14.67 10.09; Ni73 14.62 11.73 10.17; Ni74 14.65 14.68 10.09; O81 13.19 13.24 10.05; O84 13.19 10.22 10.06; O93 10.25 13.21 10.12; O96 10.25 10.26 10.12; N97 14.10 11.75 12.10; F98 12.44 11.74 12.26; F99 14.40 10.69 12.89; F100 14.39 12.81 12.88", "the path's end": "Ni33 13.19 13.19 8.05; O49 11.72 11.73 8.06; Ni65 11.70 11.71 10.33; Ni66 11.70 14.64 10.10; Ni73 14.66 11.74 10.19; Ni74 14.64 14.66 10.09; O81 13.20 13.21 10.03; O84 13.22 10.23 10.07; O93 10.22 13.23 10.08; O96 10.26 10.26 10.02; N97 14.70 11.78 12.11; F98 11.73 11.76 12.14; F99 16.02 11.63 12.53; F100 14.42 13.04 12.55"}, "notes_on_the_results": {"doubts": ["The total spin changes between the saddle and the path's end. The crossing between the spin states wasn't calculated, and may lie higher or slow the step."]}, "run_times": ["search for the step's paths with the learned potential PET-MAD and D3(BJ) (100 atoms): 1,666 s on 16 vCPUs (AMD EPYC).", "starts for a second search with the learned potential PET-MAD and D3(BJ) (100 atoms): 169 s on 8 vCPUs (Intel Xeon).", "searches for saddles and their ends with a learned potential, and not DFT (100 atoms): 77 s on one shared H100.", "single points on a second search's paths with the learned potential PET-MAD and D3(BJ) (100 atoms): 42 s on 4 vCPUs (Intel Xeon).", "r²SCAN+rVV10 relaxation, with the learned potential PET-MAD choosing the steps, 12 runs (96 to 100 atoms): 280 to 3,074 s each on 16 vCPUs (AMD EPYC, AMD EPYC 9755, Intel Xeon, Intel Xeon 6975P-C, Intel Xeon Platinum 8259CL, Intel Xeon Platinum 8488C).", "r²SCAN+rVV10 single point, with a search for lower electronic states, 15 runs (96 to 100 atoms): 561 to 1,808 s each on 16 vCPUs (AMD EPYC, AMD EPYC 9755, Intel Xeon, Intel Xeon 6975P-C, Intel Xeon Platinum 8259CL).", "r²SCAN+rVV10 relaxation of a molecule in the DFT code, with the learned potential PET-MAD choosing the steps (4 atoms): 17 s on 8 vCPUs (AMD EPYC).", "r²SCAN+rVV10 single point of a molecule in the DFT code, with a search for lower electronic states (4 atoms): 14 s on 8 vCPUs (AMD EPYC).", "r²SCAN+rVV10 search for saddles and their ends in the DFT code, with the learned potential PET-MAD choosing the steps (100 atoms): 8,766 s on 16 vCPUs (Intel Xeon).", "rev-vdW-DF2 single point of a molecule in the DFT code, with a search for lower electronic states (4 atoms): 11 s on 8 vCPUs (AMD EPYC).", "RPBE single point of a molecule in the DFT code, with a search for lower electronic states (4 atoms): 6 s on 8 vCPUs (AMD EPYC).", "HSE06-D3(BJ) single point of a molecule in the DFT code, with a search for lower electronic states (4 atoms): 12 s on 8 vCPUs (AMD EPYC).", "rev-vdW-DF2 single point, with a search for lower electronic states (96 atoms): 348 s on 16 vCPUs (AMD EPYC).", "RPBE single point, with a search for lower electronic states (96 atoms): 198 s on 16 vCPUs (AMD EPYC).", "HSE06-D3(BJ) single point, with a search for lower electronic states (96 atoms): 26 s on one H200.", "rev-vdW-DF2 single points on 3 structures in the DFT code, with a search for lower electronic states (100 atoms): 911 s on 16 vCPUs (Intel Xeon).", "RPBE single points on 3 structures in the DFT code, with a search for lower electronic states (100 atoms): 1,417 s on 16 vCPUs (Intel Xeon).", "HSE06-D3(BJ) single points on 3 structures in the DFT code, with a search for lower electronic states (100 atoms): 97 s on one H100.", "r²SCAN+rVV10 force constants by finite differences in the DFT code, 4 runs (96 to 100 atoms): 1,574 to 12,051 s each on 16 vCPUs (AMD EPYC, Intel Xeon).", "r²SCAN+rVV10 force constants by finite differences in the DFT code (4 atoms): 47 s on 8 vCPUs (AMD EPYC)."]}